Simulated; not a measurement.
{"formula": "TaFeCo", "space_group": "Imma", "property": "orbital make-up of the electronic states", "method": {"name": "r²SCAN, with Löwdin's projections of the states", "program": "our DFT code", "known_error": "In our tests on 61 crystals, our DFT code and VASP agreed within 0.05 eV on a centre and 1 point on a share nine times in ten, but another choice of orbitals often changes a share by 10 to 60% of itself, and typically moves a centre by 0.1 eV, or by 0.3 for an early metal's d and 0.7 for a metal's p."}, "notes": ["Our DFT code projects the states on free atoms' orbitals, made orthogonal by Löwdin's method, and our own script averages over energy, so counts and shares are approximate.", "A shell's centre is the mean energy of the middle 80% of its filled states, over all its element's atoms, and its marks are the means around their 10% and 90% points. Its count includes its share of the bonds, so a formally empty shell has one too.", "Energies are from the Fermi level, and states are counted down to −12 eV, or −17 for Ta 5d. A shell may have gaps between its marks, so its centre is a mean and needn't be a level. Weight in a distant band can pull a mark far out, and the centre too.", "Densities of states are of both spins, and are converged to about 5%, except beside narrow peaks and in dips. Those at the Fermi level are averaged over about 0.1 eV, so beside a steep edge they take in its tail.", "The rest of the states lies in shells that aren't named, such as most elements' outer s, or in no orbital, as between the atoms. Most metals' empty p shells aren't projected on, so their neighbours' counts and shares take in part of that weight.", "These states are calculated without spin–orbit coupling, which would split Ta 5d.", "The remaining notes are on the crystal's structure and ground state.", "r²SCAN puts the magnetic metals Cr, Fe and Co too low in energy beside many of their compounds, so one that has been made can seem unstable, most of all where that element is among its competing phases.", "r²SCAN can give a metal moments that are too large, or that the real one lacks, and can choose the wrong order."], "caution": "The crystal's structure or ground state is in some doubt; see the notes after the results.", "structure": {"cell": {"a": 4.754, "b": 4.941, "c": 6.674}, "sites": [["Ta", "4e", 0, 0.25, 0.6198], ["Fe", "4c", 0.25, 0.25, 0.25], ["Co", "4a", 0, 0, 0]], "relaxed_in": "r²SCAN", "starting_structure": "a calculated one from the Alexandria database"}, "values": {"filled_shells": {"Ta 5d": {"electrons_per_atom": 4.1, "centre_eV": -2.65, "lower_mark_eV": -5.1, "upper_mark_eV": -0.4}, "Fe 3d": {"electrons_per_atom": 6.7, "centre_eV": -2.91, "lower_mark_eV": -4.8, "upper_mark_eV": -1.1}, "Co 3d": {"electrons_per_atom": 7.8, "centre_eV": -2.54, "lower_mark_eV": -4.4, "upper_mark_eV": -0.8}}, "states_at_the_fermi_level_per_eV_per_atom": 1.13, "mean_states_per_eV_per_atom_in_ranges_from_the_fermi_level": {"−1.5 to 0 eV": 0.86, "−0.3 to 0 eV": 1.05, "0 to 0.3 eV": 1.15, "0 to 1.5 eV": 1.04}, "shares_at_the_fermi_level_percent": {"Ta 5d": 47, "Co 3d": 25, "Fe 3d": 22, "the rest": 7}, "states_at_the_fermi_level_per_eV_per_atom_of_its_element": {"Ta 5d": 1.58, "Fe 3d": 0.73, "Co 3d": 0.84}}, "ground_state": {"method": "r²SCAN", "program": "our DFT code", "energy_above_hull_meV_per_atom": 87, "magnetic_order": "ferromagnetic", "kind_of_order_is_decided_in_this_method": false}, "notes_on_the_results": {"notes": ["Within 1.5 eV of the Fermi level the density of states, per eV and atom and averaged over about 0.1 eV, is highest (1.17) at +0.25 eV. Within 1.5 eV of the Fermi level it is lowest (0.71) at −0.85 eV.", "The remaining notes are on the crystal's structure and ground state.", "The magnetic order is undecided, since the lowest states are too close to rank with confidence."]}, "run_times": {"this_property": ["Our DFT code, r²SCAN single point with density of states (6 atoms, 9×9×9 k-mesh, 17×17×17 k-mesh for the density of states, spin-polarised): 49 s on 16 vCPUs (AMD EPYC)."]}}